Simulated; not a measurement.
{"formula": "CsSc3F10", "space_group": "Pmma", "property": "relaxed structure and formation energy", "method": {"name": "r²SCAN", "program": "dft", "known_error": "On oxides and halides in our tests, it missed measured formation enthalpies by 0.07 eV per atom and volumes by 1% on average. Its competing phases and elements may have used any of our builds. Put on one zero, their energies agreed within 0.13 meV per atom in nine of ten, but about one magnetic run in fifty ended in another state."}, "notes": ["The hull is built from a list of measured and predicted phases of these elements, in the same method. Most of those were relaxed by a learned potential and then loosely by DFT, which in a few left the potential's cell as it was.", "In our tests the cohesive energies of 22 transition metals missed by 0.4 eV per atom on average, and a compound carries its elements' errors in proportion.", "A label such as Sc1 counts that element's sites, in the structure's order.", "The formation energy is relative to bcc Cs, hcp Sc (ferromagnetic in r²SCAN, unlike the real metal; the moments lower that metal by about 40 meV per Sc atom) and F₂ molecules.", "Our list of phases has no other structure of this formula, so none was compared.", "The gap of a halide in r²SCAN is typically 25 to 35% too narrow, by our tests."], "values": {"formation_energy_eV_per_atom": -4.125, "energy_above_hull_meV_per_atom": 0, "cohesive_energy_eV_per_atom": 5.66, "band_gap_eV": 6.28, "gap_is_direct": false, "least_direct_gap_eV": 6.38, "density_g_per_cm3": 3.66, "volume_Å3_per_atom": 14.83, "magnetic_order": "none", "dimensions_of_bonding": 3, "is_polar": false, "nearest_neighbours_Å": {"Sc–F": 2.01, "Cs–F": 3.0}, "neighbours": {"Cs": "14 F at 3.00 to 3.49 Å [2 more F at 3.79 Å]", "Sc1": "6 F (4 at 2.01 and 2 at 2.03 Å) [ScF₆ octahedron, angles 86 to 94°]", "Sc2": "7 F at 2.03 to 2.13 Å [ScF₇ pentagonal bipyramid]", "F1 and F2": "2 Sc at 2.03 to 2.04 Å (165 to 180° apart)", "F3": "2 Sc at 2.10 Å (112° apart) and 2 Cs at 3.00 and 3.03 Å", "F4": "2 Sc at 2.03 Å (166° apart) and 1 Cs at 3.49 Å", "F5": "2 Sc at 2.01 and 2.13 Å (147° apart) and 2 Cs at 3.29 and 3.43 Å"}, "shortest_distances_of_other_pairs_Å": {"Sc–Sc": 3.49}, "lowest_mixture_of_other_formulas": [{"formula": "CsSc2F7", "space_group": "Cmmm", "share_of_atoms": 0.714, "formation_energy_eV_per_atom": -4.049, "structure_is_by_analogy": true}, {"formula": "ScF3", "space_group": "Pm-3m", "share_of_atoms": 0.286, "formation_energy_eV_per_atom": -4.256, "structure_is_from": "the Materials Project"}], "energy_above_that_mixture_meV_per_atom": -16}, "structure": {"cell": {"a": 8.066, "b": 7.569, "c": 6.801}, "sites": [["Cs", "2e", 0.25, 0, 0.0156], ["Sc", "2b", 0, 0.5, 0], ["Sc", "4h", 0, 0.2306, 0.5], ["F", "2d", 0, 0.5, 0.5], ["F", "2f", 0.25, 0.5, 0.039], ["F", "4i", 0.0172, 0, 0.6708], ["F", "4k", 0.25, 0.2226, 0.4651], ["F", "8l", 0.0231, 0.3055, 0.7999]], "relaxed_in": "r²SCAN", "before_relaxation": {"source": "a calculated one from the Materials Project", "space_group": "Pmma", "cell": {"a": 8.127, "b": 7.593, "c": 6.831}, "sites": [["Cs", "2e", 0.25, 0, 0.0006], ["Sc", "2b", 0, 0.5, 0], ["Sc", "4h", 0, 0.2301, 0.5], ["F", "2d", 0, 0.5, 0.5], ["F", "2f", 0.25, 0.5, 0.0113], ["F", "4i", 0.0013, 0, 0.6719], ["F", "4k", 0.25, 0.2235, 0.4923], ["F", "8l", 0.0068, 0.3042, 0.7999]]}}, "notes_on_the_results": {"notes": ["DFT reaches this structure both by itself and after a learned potential has taken the relaxation's first steps. No distortion of lower symmetry was looked for, except any that an order of spins or orbitals brings, so the crystal may be unstable against one.", "Through its 6 F, Sc1 shares corners with 6 Sc (Sc–F–Sc 147 to 165°). Through its 7 F, Sc2 shares an edge with 1 Sc, and corners with 5 Sc. That count leaves out Cs.", "No moments survive from a start with parallel spins.", "The band gap is indirect, from Γ to the zone-boundary point k = (0, 0, 0.5). The least direct gap lies at the zone-boundary point k = (0, 0.5, 0). Here k is in the reciprocal axes of the conventional cell."]}, "run_times": {"relaxation_and_ground_state": ["The learned potential PET-MAD, first guess at the structure, which DFT may not use (28 atoms): 27 s on 4 vCPUs (AMD EPYC).", "r²SCAN single point, 2 runs (28 atoms, 24 k-points, spin-polarised): 35 s each on 4 vCPUs (Intel Xeon).", "r²SCAN single point (28 atoms, 96 k-points): 11 s on 16 vCPUs (Intel Xeon).", "r²SCAN relaxation, 3 runs (28 atoms): from 7 s (3×3×3 k-mesh, 4 steps) to 24 s (24 k-points, 5 steps) on 16 vCPUs (Intel Xeon), summing to 50 s.", "r²SCAN single point with band energies (28 atoms, 24 k-points, bands at 35 k-points): 7 s on 16 vCPUs (AMD EPYC).", "r²SCAN single point with band energies (28 atoms, 24 k-points, bands at 12 k-points): 27 s on 4 vCPUs (Intel Xeon).", "Together these used 26 vCPU-minutes."]}}